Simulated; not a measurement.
{"material": "amorphous Si₆₇Al₂₈Sr₅ oxynitride with 56% N", "family": "silicate glasses and oxynitrides", "design": {"base": "Si", "second": "Al", "second_percent": 28, "third": "Sr", "third_percent": 5, "fourth": null, "fourth_percent": 0, "nitrogen": 56}, "nominal_atomic_percent": {"Al": 11.6, "N": 32.8, "O": 25.77, "Si": 27.75, "Sr": 2.07}, "method": "One cell of this glass, which learned potentials quenched from the melt and DFT then relaxed. One cell's values scatter about the glass's. Springs kept the hot anions from pairing. So fast a quench leaves more disorder than a real glass has, and the composition may really crystallise or unmix. VASP then calculated the cells in r²SCAN+rVV10 at one k-point, without spin. A cell counts as relaxed if no force is over 0.15 eV/Å. A learned potential proposes how the ions follow a strain or a field, and directions in which it slides are pinned. That can leave one cell's modulus a fifth too high. The moduli are Voigt's averages, an upper bound. Neighbours are counted within 1.32 times the cation's usual distance to its three nearest anions, and their means are over the cations. The mean bond length averages each kind of bond's median. The formation energy is from the elements' crystals and molecules, whose runs had their own cutoff and k-meshes, with no correction. The electrons' responses are plain r²SCAN's. The spectrum is of independent electrons on a finer mesh, with the empty bands raised by HSE06's shift. Tauc's line is fitted where α is 30,000 to 200,000 per cm, and no gap is given where it ends well below the cells' lowest transitions. The index is at 633 nm, from ε∞ in a finite field, with that spectrum's dispersion.", "check_against_measurements": {"summary": "Against measurements on dense films and bulk glasses of oxides and oxynitrides, this method's mean error, and its root-mean-square error in a change, were: density 1% low and 5% (45 cases); Young's modulus 18% low and 21% (29 cases); index 1% high and 3% (34 cases); dielectric constant κ 3% low and 37% (76 cases); Tauc gap 13% low and 23% (31 cases, and 1 with no value). Over amorphous materials of all sorts, they were 1% high and 2% for 50 bond lengths, and 1% high and 13% for 53 coordination numbers. No formation energy or thermal conductivity was compared.", "properties": {"density": {"bar": "met", "least_change_taken_as_resolved": "12%"}, "Young's modulus": {"bar": "missed, with an error in a change of 21% (23% among films), against a bar of 11% and 64% for predicting no change", "least_change_taken_as_resolved": "26%"}, "refractive index": {"bar": "missed, with an error in a change of 4.1% among films, against a bar of 3.5% and 19% for predicting no change", "least_change_taken_as_resolved": "7%"}, "dielectric constant κ": {"bar": "missed, with an error in a change of 37% (45% among films), against a bar of 15% and 90% for predicting no change", "least_change_taken_as_resolved": "57%"}, "Tauc gap": {"bar": "missed, with an error in a change of 23%, against a bar of 9% and 39% for predicting no change", "least_change_taken_as_resolved": "26%"}, "mean bond length": {"bar": "missed, with an error in a change of 2.7% among films, against a bar of 2% and 22% for predicting no change", "least_change_taken_as_resolved": "4%"}, "mean coordination number": {"bar": "missed, with an error in a change of 13% (15% among films), against a bar of 10% and 69% for predicting no change", "least_change_taken_as_resolved": "17%"}}}, "atoms_in_the_cell": {"Al": 12, "N": 34, "O": 27, "Si": 29, "Sr": 2}, "density_g_per_cm3": 2.927, "youngs_modulus_gpa": 161.912, "mean_coordination": 4.163, "mean_bond_length_angstrom": 1.825, "formation_energy_ev_per_atom": -1.923, "static_dielectric_constant": 7.178, "refractive_index": 1.823, "tauc_gap_ev": 4.388, "bulk_modulus_gpa": 113.467, "shear_modulus_gpa": 64.14, "electronic_dielectric_constant": 3.243, "hse06_gap_between_levels_at_gamma_ev": 4.109, "failures": [], "structure_from_the_learned_potential": {"cubic_cell_side_angstrom": 10.818, "positions_angstrom": {"Al": [[4.8, 6.267, 8.072], [7.025, 3.163, 3.974], [7.908, 3.37, 0.772], [5.007, 5.358, 4.736], [3.256, 5.47, 10.631], [6.144, 6.174, 0.103], [0.485, 10.391, 3.772], [1.032, 2.381, 4.802], [3.767, 2.55, 9.752], [2.667, 4.676, 7.285], [9.016, 10.7, 10.474], [2.541, 9.003, 2.228]], "N": [[10.711, 3.856, 4.473], [2.081, 2.149, 10.536], [1.464, 5.738, 0.274], [7.987, 4.682, 3.713], [6.014, 9.893, 10.219], [9.002, 9.365, 0.98], [10.512, 8.768, 3.476], [3.897, 3.767, 0.551], [4.78, 0.357, 3.983], [5.438, 0.564, 1.301], [5.386, 1.749, 9.449], [9.063, 6.69, 5.149], [7.778, 1.461, 10.779], [5.907, 2.738, 2.562], [3.636, 10.088, 8.672], [4.716, 5.26, 2.967], [9.775, 3.666, 7.143], [4.406, 5.113, 6.566], [10.126, 1.427, 9.876], [3.523, 9.613, 0.805], [7.062, 4.223, 7.144], [8.044, 2.223, 5.219], [1.605, 3.402, 6.288], [10.452, 5.869, 2.71], [4.451, 6.559, 0.638], [8.144, 7.452, 2.969], [10.666, 0.951, 4.726], [7.871, 1.831, 7.946], [0.975, 8.327, 1.166], [8.373, 3.927, 9.765], [0.994, 5.641, 7.097], [2.507, 1.234, 5.553], [4.859, 8.056, 7.862], [6.294, 10.501, 7.614]], "O": [[3.2, 2.983, 8.091], [6.26, 8.885, 1.881], [0.265, 7.166, 9.262], [6.512, 4.573, 0.877], [3.368, 5.482, 8.866], [8.667, 10.543, 6.137], [0.311, 10.769, 2.041], [3.743, 9.598, 5.886], [2.353, 6.232, 2.68], [10.312, 8.002, 6.999], [6.257, 6.58, 4.879], [2.497, 7.999, 9.852], [3.24, 1.928, 2.382], [8.714, 9.995, 8.878], [6.22, 5.725, 9.137], [1.425, 3.788, 2.0], [8.627, 6.192, 7.996], [1.333, 1.224, 8.085], [2.252, 10.063, 3.743], [2.041, 8.137, 7.259], [3.919, 8.053, 2.998], [5.318, 2.186, 6.868], [5.676, 3.733, 4.959], [7.728, 8.389, 6.919], [1.314, 10.383, 10.06], [7.489, 7.191, 0.288], [9.26, 3.441, 1.894]], "Si": [[5.539, 3.76, 6.574], [9.623, 4.376, 3.22], [2.758, 9.602, 10.098], [7.685, 6.265, 4.156], [7.648, 4.998, 8.553], [4.829, 1.364, 2.658], [0.149, 4.342, 6.16], [2.253, 2.02, 7.033], [10.521, 9.279, 1.77], [3.37, 0.006, 4.803], [1.198, 7.375, 10.617], [0.969, 1.122, 9.688], [9.796, 7.28, 3.613], [9.16, 0.998, 5.313], [7.77, 8.24, 1.473], [8.899, 7.264, 6.744], [0.75, 7.24, 7.66], [3.928, 6.595, 2.273], [8.655, 2.196, 9.424], [5.19, 4.087, 1.805], [8.298, 3.04, 6.749], [5.2, 9.735, 0.931], [6.181, 0.838, 10.647], [3.428, 8.94, 7.357], [2.524, 2.837, 1.226], [5.321, 9.549, 8.695], [7.936, 9.926, 7.492], [6.188, 1.368, 7.97], [1.142, 5.449, 1.959]], "Sr": [[5.926, 9.03, 4.52], [0.009, 4.496, 9.382]]}}, "structure_relaxed_by_dft": {"cubic_cell_side_angstrom": 10.802, "positions_angstrom": {"Al": [[4.786, 6.257, 8.055], [7.016, 3.165, 3.961], [7.896, 3.358, 0.767], [4.989, 5.368, 4.726], [3.252, 5.449, 10.615], [6.145, 6.163, 0.096], [0.494, 10.377, 3.778], [1.043, 2.382, 4.788], [3.76, 2.537, 9.739], [2.651, 4.669, 7.281], [8.999, 10.697, 10.467], [2.543, 8.993, 2.23]], "N": [[10.693, 3.848, 4.473], [2.075, 2.137, 10.514], [1.463, 5.729, 0.273], [7.972, 4.684, 3.697], [6.002, 9.871, 10.209], [8.987, 9.37, 0.998], [10.504, 8.762, 3.477], [3.892, 3.746, 0.556], [4.784, 0.34, 3.979], [5.449, 0.549, 1.313], [5.377, 1.738, 9.438], [9.048, 6.686, 5.145], [7.771, 1.462, 10.77], [5.904, 2.725, 2.551], [3.628, 10.076, 8.657], [4.734, 5.26, 2.952], [9.752, 3.653, 7.139], [4.387, 5.113, 6.55], [10.107, 1.426, 9.858], [3.513, 9.612, 0.802], [7.041, 4.219, 7.129], [8.024, 2.215, 5.204], [1.604, 3.406, 6.281], [10.447, 5.858, 2.707], [4.45, 6.546, 0.628], [8.142, 7.451, 2.968], [10.654, 0.95, 4.726], [7.849, 1.825, 7.93], [0.983, 8.318, 1.168], [8.345, 3.923, 9.746], [0.978, 5.642, 7.09], [2.508, 1.238, 5.534], [4.846, 8.041, 7.849], [6.282, 10.483, 7.596]], "O": [[3.202, 2.977, 8.081], [6.253, 8.86, 1.891], [0.263, 7.163, 9.252], [6.502, 4.559, 0.863], [3.362, 5.469, 8.854], [8.643, 10.518, 6.121], [0.317, 10.764, 2.046], [3.746, 9.575, 5.876], [2.367, 6.2, 2.676], [10.287, 8.014, 6.999], [6.24, 6.591, 4.863], [2.501, 7.987, 9.835], [3.242, 1.912, 2.378], [8.703, 9.98, 8.872], [6.202, 5.717, 9.119], [1.423, 3.771, 1.992], [8.621, 6.178, 7.986], [1.321, 1.228, 8.062], [2.257, 10.048, 3.736], [2.029, 8.133, 7.234], [3.918, 8.044, 2.996], [5.307, 2.178, 6.839], [5.667, 3.743, 4.942], [7.702, 8.37, 6.914], [1.3, 10.363, 10.032], [7.494, 7.174, 0.288], [9.25, 3.43, 1.886]], "Si": [[5.517, 3.759, 6.556], [9.61, 4.369, 3.216], [2.752, 9.595, 10.083], [7.669, 6.264, 4.145], [7.627, 4.988, 8.537], [4.829, 1.352, 2.658], [0.141, 4.333, 6.152], [2.255, 2.019, 7.017], [10.513, 9.271, 1.772], [3.369, 10.801, 4.796], [1.202, 7.368, 10.603], [0.958, 1.118, 9.664], [9.791, 7.271, 3.611], [9.148, 0.997, 5.313], [7.765, 8.231, 1.475], [8.885, 7.252, 6.738], [0.739, 7.238, 7.647], [3.936, 6.587, 2.265], [8.641, 2.197, 9.4], [5.185, 4.075, 1.799], [8.274, 3.032, 6.737], [5.192, 9.709, 0.937], [6.174, 0.832, 10.64], [3.419, 8.926, 7.348], [2.517, 2.815, 1.222], [5.314, 9.53, 8.683], [7.921, 9.908, 7.488], [6.169, 1.364, 7.953], [1.144, 5.433, 1.957]], "Sr": [[6.002, 9.062, 4.593], [10.765, 4.526, 9.383]]}}, "run_times": ["melt and quench on the learned potential PET-MAD-S 1.6 (with VASP's single points, to correct its pressure), 6 runs (103 to 104 atoms): 7,622 to 8,171 s each on 4 vCPUs (AMD EPYC).", "r²SCAN+rVV10 relaxation in VASP, 6 runs (103 to 104 atoms): 220 to 511 s each on 16 vCPUs (AMD EPYC, Intel Xeon).", "r²SCAN response to a field in VASP, 4 runs (103 to 104 atoms): 486 to 1,069 s each on 16 vCPUs (AMD EPYC, Intel Xeon).", "r²SCAN+rVV10 force constants in VASP, 4 runs (103 to 104 atoms): 587 to 1,025 s each on 16 vCPUs (AMD EPYC, Intel Xeon).", "r²SCAN+rVV10 elastic constants in VASP, 6 runs (103 to 104 atoms): 583 to 1,051 s each on 16 vCPUs (AMD EPYC, Intel Xeon).", "HSE06 levels in VASP, 4 runs (103 to 104 atoms): 94 to 164 s each on 16 vCPUs (AMD EPYC, Intel Xeon).", "r²SCAN optical spectrum in VASP, 4 runs (103 to 104 atoms): 322 to 1,083 s each on 16 vCPUs (AMD EPYC, Intel Xeon)."]}